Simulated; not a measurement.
{"formula": "Y2TiSi2", "space_group": "P4/mbm", "property": "relaxed structure and formation energy", "method": {"name": "r²SCAN", "program": "dft", "known_error": "On alloys and other crystals with few anions or none in our tests, it missed measured formation enthalpies by 0.05 eV per atom and volumes by 1.5% on average. Its competing phases and elements may have used any of our builds. Put on one zero, their energies agreed within 0.13 meV per atom in nine of ten, but about one magnetic run in fifty ended in another state."}, "notes": ["A learned potential took the relaxation's first steps, and DFT finished it. No distortion of lower symmetry was looked for, except any that an order of spins or orbitals brings, so the crystal may be unstable against one.", "The hull is built from a list of measured and predicted phases of these elements, in the same method. Most of those were relaxed by a learned potential and then loosely by DFT, which in a few left the potential's cell as it was.", "In our tests the cohesive energies of 22 transition metals missed by 0.4 eV per atom on average, and a compound carries its elements' errors in proportion.", "The states at the Fermi level are averaged over about 0.1 eV.", "The formation energy is relative to hcp Y (ferromagnetic in r²SCAN, unlike the real metal; the moments lower that metal by about 40 meV per Y atom), ω-Ti (lower in r²SCAN than its usual form) and diamond Si.", "Our list of phases has no other structure of this formula, so none was compared.", "r²SCAN can give a metal moments that are too large, or that the real one lacks, and can choose the wrong order."], "structure": {"cell": {"a": 7.094, "c": 4.227}, "sites": [["Y", "4g", 0.1791, 0.6791, 0], ["Ti", "2b", 0, 0, 0.5], ["Si", "4h", 0.3791, 0.8791, 0.5]], "relaxed_in": "r²SCAN", "before_relaxation": {"source": "a calculated one from the Alexandria database", "space_group": "P4/mbm", "cell": {"a": 7.062, "c": 4.232}, "sites": [["Y", "4g", 0.1782, 0.6782, 0], ["Ti", "2b", 0, 0, 0.5], ["Si", "4h", 0.3769, 0.8769, 0.5]]}}, "values": {"formation_energy_eV_per_atom": -0.762, "energy_above_hull_meV_per_atom": 51, "cohesive_energy_eV_per_atom": 5.21, "band_gap_eV": 0.0, "states_at_fermi_level_per_eV_per_atom": 0.44, "unenhanced_sommerfeld_coefficient_mJ_per_K2_per_mol_of_atoms": 1.03, "density_g_per_cm3": 4.4, "volume_Å3_per_atom": 21.27, "magnetic_order": "antiferromagnetic", "kind_of_order_is_decided_in_this_method": true, "net_moment_μB_per_formula_unit": 0.0, "dimensions_of_bonding": 3, "is_polar": false, "nearest_neighbours_Å": {"Si–Si": 2.42, "Ti–Si": 2.82, "Y–Si": 2.91}, "neighbours": {"Y": "6 Si (2 at 2.91 and 4 at 3.03 Å), 4 Ti at 3.36 Å and 5 Y (1 at 3.59 and 4 at 3.69 Å)", "Ti": "4 Si at 2.82 Å and 8 Y at 3.36 Å", "Si": "1 Si at 2.42 Å, 2 Ti at 2.82 Å and 6 Y (2 at 2.91 and 4 at 3.03 Å)"}, "lowest_mixture_of_other_formulas": [{"formula": "Y5Si3", "space_group": "P6_3/mcm", "share_of_atoms": 0.48, "formation_energy_eV_per_atom": -0.784, "structure_is_from": "the Materials Project"}, {"formula": "Ti5Si3", "space_group": "P6_3/mcm", "share_of_atoms": 0.32, "formation_energy_eV_per_atom": -0.802, "structure_is_from": "the Materials Project"}, {"formula": "YSi", "space_group": "Cmcm", "share_of_atoms": 0.2, "formation_energy_eV_per_atom": -0.9, "structure_is_from": "the Materials Project"}], "energy_above_that_mixture_meV_per_atom": 51}, "run_times": {"relaxation_and_ground_state": ["The learned potential PET-MAD, first guess at the structure, which DFT may not use (10 atoms): 12 s on 4 vCPUs (Intel Xeon).", "r²SCAN single point, 5 runs (10 atoms): from 10 s (192 k-points, light settings) to 37 s (400 k-points, spin-polarised) on 4 vCPUs (Intel Xeon), summing to 96 s.", "r²SCAN single point, 7 runs (20 atoms, spin-polarised): from 15 s (96 k-points, light settings) to 37 s (200 k-points) on 16 vCPUs (Intel Xeon), summing to 2.7 min.", "r²SCAN relaxation, 2 runs (spin-polarised): 18 s (10 atoms, 180 k-points, 5 steps) and 29 s (20 atoms, 96 k-points, 4 steps) on 16 vCPUs (Intel Xeon).", "r²SCAN single point with band energies (20 atoms, 200 k-points, bands at 78 k-points, spin-polarised): 52 s on 16 vCPUs (Intel Xeon).", "Together these used 77 vCPU-minutes."]}}